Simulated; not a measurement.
{"formula": "La3Mg2Al", "space_group": "P-3m1", "property": "orbital make-up of the electronic states", "method": {"name": "r²SCAN, with Löwdin's projections of the states", "program": "our DFT code", "known_error": "In our tests on 61 crystals, our DFT code and VASP agreed within 0.05 eV on a centre and 1 point on a share nine times in ten, but another choice of orbitals often changes a share by 10 to 60% of itself, and typically moves a centre by 0.1 eV, or by 0.3 for an early metal's d and 0.7 for a metal's p."}, "notes": ["Our DFT code projects the states on free atoms' orbitals, made orthogonal by Löwdin's method, and our own script averages over energy, so counts and shares are approximate.", "A shell's centre is the mean energy of the middle 80% of its filled states, over all its element's atoms, and its marks are the means around their 10% and 90% points. Its count includes its share of the bonds, so a formally empty shell has one too.", "Energies are from the Fermi level, and states are counted down to −12 eV, or −17 for La 5d and Al 3p. A shell may have gaps between its marks, so its centre is a mean and needn't be a level. Weight in a distant band can pull a mark far out, and the centre too.", "Densities of states are of both spins, and are converged to about 5%, except beside narrow peaks and in dips. Those at the Fermi level are averaged over about 0.1 eV, so beside a steep edge they take in its tail.", "The rest of the states lies in shells that aren't named, such as most elements' outer s, or in no orbital, as between the atoms. Most metals' empty p shells aren't projected on, so their neighbours' counts and shares take in part of that weight.", "The d shell of La is wide enough to take in part of the neighbours' states, so its weight in the filled states and at the Fermi level can be too high.", "The f shell of La is empty in the free atom, so its count is mixed in from other states, and its weight in the filled states and at the Fermi level depends much on the projection."], "values": {"filled_shells": {"La 5d": {"electrons_per_atom": 2.6, "centre_eV": -1.24, "lower_mark_eV": -3.3, "upper_mark_eV": -0.2}, "La 4f": {"electrons_per_atom": 0.1, "centre_eV": -0.73, "lower_mark_eV": -2.1, "upper_mark_eV": -0.1}, "Al 3p": {"electrons_per_atom": 2.2, "centre_eV": -1.3, "lower_mark_eV": -2.8, "upper_mark_eV": -0.4}}, "states_at_the_fermi_level_per_eV_per_atom": 0.98, "mean_states_per_eV_per_atom_in_ranges_from_the_fermi_level": {"−1.5 to 0 eV": 0.93, "−0.3 to 0 eV": 0.98, "0 to 0.3 eV": 0.94, "0 to 1.5 eV": 0.99}, "shares_at_the_fermi_level_percent": {"La 5d": 68, "Al 3p": 9, "La 4f": 7, "the rest": 16}, "states_at_the_fermi_level_per_eV_per_atom_of_its_element": {"La 5d": 1.34, "La 4f": 0.13, "Al 3p": 0.55}}, "structure": {"cell": {"a": 5.533, "c": 6.777}, "sites": [["La", "1a", 0, 0, 0], ["La", "2d", "1/3", "2/3", 0.345], ["Mg", "2d", "1/3", "2/3", 0.8468], ["Al", "1b", 0, 0, 0.5]], "relaxed_in": "r²SCAN", "starting_structure": "a calculated one from the Alexandria database"}, "ground_state": {"method": "r²SCAN", "program": "our DFT code", "energy_above_hull_meV_per_atom": 25, "magnetic_order": "none"}, "notes_on_the_results": {"notes": ["Within 1.5 eV of the Fermi level the density of states, per eV and atom and averaged over about 0.1 eV, is highest (1.81) at +1.10 eV. Within 1.5 eV of the Fermi level it is lowest (0.23) at +0.55 eV."]}, "run_times": {"this_property": ["Our DFT code, r²SCAN single point with density of states (6 atoms, 384 k-points, 1,960-point k-mesh for the density of states): 14 s on 16 vCPUs (AMD EPYC)."]}}